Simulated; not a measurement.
{"formula": "ZnInVF6", "space_group": "C2", "property": "electronic permittivity and Born charges", "method": {"name": "HSE06 perturbation theory, with the ions held, on the structure from r²SCAN+U (U = 1 eV on V), in its magnetic order", "program": "dft", "known_error": "In our tests of HSE06 on 15 magnetic insulators, beside four in which it gave no value or didn't finish, the electronic permittivity was typically 6% from the measured one, and no crystal's mean error was much over 10%, except in two compounds of Eu, whose values were 20 and 51% too high."}, "notes": ["The indices and the reflectance, at normal incidence, hold well below the gap and above the vibrations, and the polarisability is by Clausius and Mossotti's relation. A single permittivity is a mean over directions, and the single index and the reflectance follow from the mean electronic permittivity. The principal indices are listed lowest first, and the birefringence is their spread.", "Tensors have x along a and y in the plane of a and b, and a Born tensor is that of the atom at its site's listed position, with a row for each direction of the field. An element's sites are numbered in the structure's order.", "The structure's stability wasn't tested in HSE06.", "The remaining notes are on the crystal's structure and ground state.", "In our tests on five chlorides and bromides, the gap in r²SCAN with a U was up to 1.5 eV too narrow. We have tested no fluoride, whose gap may be several eV too narrow.", "r²SCAN+U can choose the wrong magnetic order, or give one to a crystal that really has none.", "With a U, an order of the d orbitals can distort a crystal far more than it really does."], "caution": "The crystal's structure or ground state is in some doubt; see the notes after the results.", "structure": {"cell": {"a": 5.393, "b": 9.181, "c": 5.9, "beta": 90.64}, "sites": [["Zn", "2a", 0, 0, 0], ["In", "2b", 0, 0.6768, 0.5], ["V", "2a", 0, 0.3373, 0], ["F", "4c", 0.1194, 0.1741, 0.1834], ["F", "4c", 0.182, 0.4732, 0.1853], ["F", "4c", 0.1958, 0.8531, 0.184]], "relaxed_in": "r²SCAN+U (U = 1 eV on V)", "starting_structure": "a calculated one from the Alexandria database"}, "values": {"electronic_permittivity": 2.55, "refractive_index": 1.6, "principal_refractive_indices": [1.59, 1.598, 1.607], "birefringence": 0.017, "reflectance_below_the_gap": 0.053, "electronic_polarisability_Å3_per_formula_unit": 11.9, "electronic_permittivity_tensor": [[2.56, 0, 0.03], [0, 2.55, 0], [0.03, 0, 2.55]], "born_charges_e": [{"site": "Zn", "mean": 2.29, "tensor": [[2.46, 0, -0.01], [0, 2.54, 0], [0.05, 0, 1.89]]}, {"site": "In", "mean": 1.74, "tensor": [[1.52, 0, -0.02], [0, 1.46, 0], [-0.03, 0, 2.23]]}, {"site": "V", "mean": 3.38, "tensor": [[3.68, 0, 0.16], [0, 3.44, 0], [0.14, 0, 3.01]]}, {"site": "F1", "mean": -1.25, "tensor": [[-1.16, 0.24, -0.59], [0.09, -1.43, 0.18], [-0.51, 0.22, -1.18]]}, {"site": "F2", "mean": -1.22, "tensor": [[-1.2, -0.13, 0.07], [-0.24, -1.3, -0.54], [0, -0.55, -1.16]]}, {"site": "F3", "mean": -1.23, "tensor": [[-1.46, 0.05, 0.46], [0.02, -1.0, 0.39], [0.43, 0.37, -1.23]]}]}, "ground_state": {"method": "r²SCAN+U", "program": "dft", "energy_above_hull_meV_per_atom": 49, "magnetic_order": "ferromagnetic", "kind_of_order_is_decided_in_this_method": false}, "notes_on_the_results": {"notes": ["The remaining notes are on the crystal's structure and ground state.", "The crystal's relaxation began in space group P312 with 9 atoms in the primitive cell, and didn't keep that symmetry.", "The magnetic order is undecided, since the lowest states are too close to rank with confidence.", "The gap depends on the order: in r²SCAN+U and on the same k-points, another state, with opposed spins and no net moment, has a gap that is 0.13 eV wider."]}, "run_times": {"this_property": ["HSE06 single point (9 atoms, 32 k-points, spin-polarised): 2.7 min on 16 vCPUs (Intel Xeon).", "HSE06 DFPT permittivity and Born charges with their ground state (9 atoms, 32 k-points, further k-points of its own for the field's response, spin-polarised): 4.5 min on 16 vCPUs (Intel Xeon).", "Together these used 1.9 vCPU-hours."]}}